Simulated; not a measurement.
{"material": "amorphous Al₀.₉Ta₀.₁O₁.₆ on monolayer MoS₂", "family": "amorphous insulators on monolayer channels", "design": {"channel": "MoS2", "host": "Al", "guest": "Ta", "share": 0.1, "nitrogen": 0}, "what": "band alignment of amorphous Al₀.₉Ta₀.₁O₁.₆ and monolayer MoS₂, as the mean of 9 stacks", "method": "A stack is periodic, with one perfect trigonal prismatic sheet of 12 formula units between the two faces of a film of the insulator. The film was melted and quenched alone by the learned potential PET-MAD, with every mass set to 25 u, and four hydrogens on each face, which extra anions balance (two H₂O in an oxide). Restraints kept it within 21 Å, the anions apart, and each hydrogen on an anion near its face. That potential, with D3's dispersion, laid the sheet on the film and set the stack's height. Then r²SCAN+rVV10 relaxed its atoms for up to about eight steps at Γ, and r²SCAN at one other k-point lined up the sheet and the film's middle by the potentials at their atoms. The insulator's edges are medians over 6 cells of the glass alone, which PET-MAD quenched and r²SCAN relaxed. They are from PBE0 with 1/ε∞ of exact exchange, in one snapshot of PET-MAD's zero-point and 300 K vibrations. The sheet is cut from the 2H crystal, as r²SCAN+rVV10 relaxes that. Its edges are the free sheet's in HSE06, each moved as spin–orbit coupling moves r²SCAN's. The code is our DFT code, but for the crystal, the spin–orbit shifts and the glass's ε∞, which are VASP's. VASP is version 6.6.1, in our patched build r9 for the channel, and our patched build r10 for the permittivity. Stacks and cells of the glass are tested by their structures, with limits of our own, and those that fail are left out of the means. A stack fails if its film flew apart in the melt, if its film is polarised, if it holds a molecule of N₂, or if it partly crystallised. A cell of the glass fails for either of the last two reasons, and also counts as partly crystallised if neighbouring cations' bond-order vectors q₆ overlap by over 0.5 on average. One with a bond between two anions is also run in r²SCAN on 2×2×2 k-points, and fails unless it has a gap of at least 0.5 eV there. Any that fail several tests are counted under only one. The method's own check against measurements was made without these tests. A film counts as polarised if its ions' formal charges, such as −2 for O, add up to a dipole of over 15 e Å, or if its potential varies by over 1 eV with depth. That potential is r²SCAN's at the atoms, less the bulk glass's, averaged over each of six layers 3 Å deep, and without the part that the two surfaces share in the median of this design's films. In 4 of the 6 cells of the glass that count, the conduction edge passes over a different number of empty levels in the snapshot than at rest, so its shift with the vibrations is partly a change of level. PET-MAD gives forces in two ways, as the gradient of its energy and by a quicker direct prediction, which needn't agree with it. The glass alone was quenched with the gradient. The stacks, and the glasses in the method's own check against measurements, were quenched with the direct forces. The optical permittivity is from r²SCAN in VASP.", "check_against_measurements": {"summary": "This method failed its check, against 20 barriers for holes by photoemission on MoS₂ and WS₂ of one or more layers. A change of insulator was 1.31 eV off (root mean square), where 0.5 was allowed and predicting no change gives 1.28. The values were 1.0 eV off, and the worst, one each of TiO₂ and ZnO, 2.5 eV. Three changes of channel on silica were 0.95 eV off, against 0.57. Six conduction edges by internal photoemission were from 0.4 eV too low to 1.4 eV too high. These figures are from before hydrogen was tethered to the anions in the melt. The channel's gap, which the barrier for electrons subtracts, is unchecked, as are the density, the permittivity and the bonds.", "properties": {}}, "caveats": ["A stack has a gap if r²SCAN gives it over 0.3 eV at its one k-point. The others are averaged in, and the mean is unsound if they are the majority.", "By our own rule, a cell is partly crystallised if its cations' strongest Bragg peak is over half a perfect crystal's. Glassy ones have 0.15 to 0.4 of it, and some lie between.", "The hybrid's gaps of these glasses can miss those of real films by about 2 eV either way. Silica's is 9.9 eV against a measured 8.9 (Afanas'ev and Stesmans, 2000).", "The quick quench leaves defects in some films, such as molecules of water, or silicon with under four anions."], "caution": "Some of these results are doubtful; see the notes after them.", "against_photoemission": "This very pair wasn't compared. In the check's Al₂O₃ on monolayer MoS₂, the insulator's conduction edge over the channel's valence edge is 0.31 eV above one group's measured value, and the barrier for holes is 0.61 eV below one group's measured value. In the check's Al₂O₃ on multilayer MoS₂, the barrier for holes is within 0.1 eV of the median of 2 series of measurements (whose values span 0.0 eV). This design may miss by another amount.", "percent_of_stacks_with_a_gap": 100.0, "channel_gap_ev": 2.088, "values": {"electron_barrier_ev": 2.246, "hole_barrier_ev": 2.819, "insulator_gap_ev": 7.153, "density_g_cm3": 3.754, "optical_permittivity": 2.881}, "standard_errors_of_sampling": {"electron_barrier_ev": 0.166, "hole_barrier_ev": 0.178, "insulator_gap_ev": 0.056, "density_g_cm3": 0.049, "optical_permittivity": 0.034}, "standard_deviation_between_stacks_ev": 0.482, "with_the_glass_edges_from": {"r2scan": {"electron_barrier_ev": 1.369, "hole_barrier_ev": 1.061}, "hse06": {"electron_barrier_ev": 1.668, "hole_barrier_ev": 1.898}, "dielectric_dependent_pbe0_at_rest": {"electron_barrier_ev": 2.309, "hole_barrier_ev": 2.935}}, "tests_of_the_structures": {"stacks": {"calculated": 16, "passed": 9, "polarised": 7}, "cells_of_the_glass": {"calculated": 6, "passed": 6}}, "estimate_for_four_sheets": {"how": "No such stack was calculated. Four free sheets' edges are placed by the potentials at their outermost sheet's atoms, in the monolayer's line-up. They are from a 6×6 k-mesh, which can widen the gap by about 0.1 eV.", "electron_barrier_ev": 2.254, "hole_barrier_ev": 3.359, "channel_gap_ev": 1.541}, "definitions": "The barrier for holes is the channel's valence edge less the insulator's, and that for electrons is the insulator's conduction edge less the channel's. By our own rule, the glass's valence edge passes over one filled level for every 20 anions, which in oxides usually puts it 0.2 to 0.7 eV under the highest, and with nitrogen can put it further. Its conduction edge passes over up to as many empty levels that are spread over fewer than ten atoms.", "notes_on_the_results": {"caveats": ["The barriers rest on the dipoles of the film's faces, which the potential and the assumed amount of hydrogen set, and the standard errors leave that out. The potential feels no long-range field, and nothing keeps a film unpolarised. So a stack's barriers are for the film's middle, between faces whose own can differ by up to 1 eV in the stacks that count. An insulator that is grown on a sheet may meet it quite differently, and its screening of the sheet's gap isn't included."]}, "run_times": ["r²SCAN and HSE06 on the channel in our DFT code, 2 runs (3 to 12 atoms): 8 to 30 s each on 16 vCPUs (AMD EPYC, Intel Xeon).", "melt and quench of the film with PET-MAD, 16 runs (142 atoms): 1,902 to 4,614 s each on 4 vCPUs (AMD EPYC).", "relaxation of the sheet on the film with PET-MAD and D3, 16 runs (178 atoms): 431 to 839 s each on 4 vCPUs (AMD EPYC).", "r²SCAN+rVV10 relaxation of the stack in our DFT code, 16 runs (178 atoms): 46 to 203 s each on 16 vCPUs (AMD EPYC, Intel Xeon).", "melt, quench and vibrations of the glass with PET-MAD, on its energy's gradient, 6 runs (120 atoms): 2,343 to 4,882 s each on 4 vCPUs (AMD EPYC, Intel Xeon).", "r²SCAN relaxation of the glass in our DFT code, 6 runs (120 atoms): 90 to 386 s each on 16 vCPUs (AMD EPYC, Intel Xeon).", "levels of the glass in our DFT code, once with HSE06 and twice with dielectric-dependent PBE0, 6 runs (120 atoms): 142 to 368 s each on 16 vCPUs (AMD EPYC)."]}